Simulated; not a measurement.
{"formula": "GeSiS4", "space_group": "I-4", "property": "point defect", "of": {"defect": "P on Si's site"}, "method": {"name": "r²SCAN supercell at one k-point, searched from several starting structures in PBEsol, corrected for its size, and set against HSE06's band edges", "program": "VASP 6.6.1, with our DFT code for the band edges and the permittivity, and pydefect 0.10.1 for the correction", "known_error": "Twenty donors' levels were 0.15 eV from measured ones on average, but the seven deeper than 0.1 eV were 0.4 off and the worst 1.4; formation energies were 0.5 eV off for Schottky and Frenkel pairs, nearly all in halides, and a like calculation of neutral oxygen vacancies was 0.8 eV off."}, "notes": ["Charges from +1 to −1 were calculated, in a supercell of 48 atoms whose images lie 11.2 Å apart. There, at one mean-value k-point, away from Γ, VASP relaxed eight defect structures with PBEsol, and then, with r²SCAN, the best at each charge that the defect held. A relaxation stops, often at its first step in the second functional, once it is predicted to gain under 4 meV more in the first or 8 meV in the second, and that gain is counted. One that runs out of steps may have up to 50 meV left. The size correction (after Kumagai and Oba) uses a static permittivity of 7.2 to 8.6 by axis.", "The remaining notes are on the crystal's structure and ground state.", "The gap in r²SCAN is typically 20 to 30% too narrow, by our tests."], "caution": "Some of these results are doubtful; see the notes after them.", "structure": {"cell": {"a": 5.616, "c": 8.853}, "sites": [["Ge", "2a", 0, 0, 0], ["Si", "2c", 0, 0.5, 0.25], ["S", "8g", 0.223, 0.2591, 0.1288]], "relaxed_in": "r²SCAN", "starting_structure": "a calculated one from the Alexandria database"}, "values": {"host_band_gap_eV": 3.58, "stable_charges": [1, -1], "further_charges_may_be_stable": true, "transition_levels": [{"charges": "+1/-1", "above_valence_band_eV": 2.63, "below_conduction_band_eV": 0.95}], "formation_energy_with_fermi_level_at_valence_band_top_eV": {"+1": -1.48, "0": 1.2, "-1": 3.78}, "formation_energy_with_fermi_level_in_mid_gap_eV": 0.31, "growth_for_these_energies": {"favours_the_defect": "most", "chemical_potentials_from_elements_at_0_K_eV": {"P": -0.28, "Si": -1.88}, "in_equilibrium_with": ["the phases into which the crystal would decompose, in its place", "solid GeS₂ from the Materials Project", "solid P₄S₇ from the Materials Project", "solid P₄S₉ from the Materials Project"]}, "capture_of_a_carrier": {"charge_before": -1, "captures": "hole", "zero_phonon_line_eV": 2.58, "relaxation_energy_eV": 0.7, "mean_phonon_energy_meV": 34, "huang_rhys_factor": 20.4, "classical_barrier_to_nonradiative_capture_eV": 1.26, "emission_peak_if_radiative_eV": 1.88, "emission_width_at_300_K_eV": 0.48}}, "ground_state": {"method": "r²SCAN", "program": "our DFT code", "energy_above_hull_meV_per_atom": 9, "magnetic_order": "none"}, "notes_on_the_results": {"notes": ["Aligned by the mean electrostatic potential, HSE06's valence-band top lies 0.46 eV below r²SCAN's, and its conduction-band bottom 0.30 eV above r²SCAN's, whose gap is 2.82 eV with the supercell's settings. Unless it is said below, a deep level stays put while those edges move, so its depth changes by that edge's shift.", "The level (+1/−1) takes more than one electron at once, but there the charge 0 lies 0.05 eV higher, so near that a negative U isn't shown.", "At a charge of +1, it has 4 S at 2.06 Å, where Si had 4 S at 2.13 Å. At a charge of −1, it has 4 S at 1.91 to 2.13 Å, where Si had 4 S at 2.13 Å, and lies 0.4 Å off the site, and one S atom has moved 0.8 Å off its site.", "These energies put the crystal 9 meV per atom above its competing phases of other formulas, which is within the functional's error, so it is taken as level with them, which narrows the chemical potentials' range or fixes them.", "At a charge of −1 the defect can capture a hole from the valence-band top, which frees 2.58 eV. The atoms then move, by 5.3 amu^½ Å in mass-weighted distance, and give 0.70 eV to phonons, so the emission peaks at 1.88 eV. Of that relaxation, 0.10 eV is the correction for the cell's size, mostly for the ions' polarisation beyond it. The motion and its forces are only those within the cell. By the forces that set off that motion, the phonons' mean energy is 34 meV, and so the Huang–Rhys factor is 20. That makes the band 0.37 eV wide at half its height in the cold, and 0.48 eV at 300 K. The two states' parabolas cross 1.3 eV up, which is the classical barrier to capture without light. Any error in HSE06's gap passes into these energies. This capture is at the level (0/−1), 2.58 eV above the valence-band top and 1.00 eV below the conduction-band bottom. That isn't among the levels above, since the state at a charge of 0 misses being stable by 0.05 eV where it comes nearest. In that state, with one unpaired electron and 80% of the atoms' spin on one Ge and three S, it has 4 S at 1.97 to 2.09 Å, where Si had 4 S at 2.13 Å. Stiff modes rule the phonons' mean energy, so the Huang–Rhys factor is a lower bound. In our tests in GaN, this method's emission peaks were 0.15 to 0.9 eV too low.", "With the Fermi level less than 1.48 eV above the valence-band top its energy is below zero, so it would form until it had pushed the Fermi level back.", "Only the nearest neighbours are listed, so longer bonds may be left out. HSE06 often makes so wide a gap too narrow, by a few tenths of an eV or, in the widest, by over 2 eV, so levels may lie further from one edge or both than is given, and one just inside the true gap may be missed. The edges' error also passes into the formation energies of charged states, and of those with a shallow or localised carrier."]}, "run_times": {"this_property": ["Our DFT code, r²SCAN single point (6 atoms, 4×4×4 k-mesh): 13 s on 4 vCPUs (AMD EPYC 7571).", "Our DFT code, HSE06 single point with band energies (6 atoms, 4×4×4 k-mesh, bands at 2 k-points): 17 s on 16 vCPUs (AMD EPYC).", "Our DFT code, r²SCAN single point with band energies (6 atoms, 5×5×5 k-mesh, bands at 4 k-points): 7 s on 4 vCPUs (AMD EPYC).", "Our DFT code, r²SCAN DFPT Γ-point phonons, permittivity and Born charges with their ground state (6 atoms, 4×4×4 k-mesh, further k-points of its own for the field's response): 29 s on 4 vCPUs (Intel Xeon Platinum 8488C).", "pydefect, finite-size charge corrections, 8 runs: 2 s each on 4 vCPUs, summing to 16 s.", "Its runs, timed or not, include those on the perfect crystal, and any on an element, but not those behind its hull of competing phases."]}}